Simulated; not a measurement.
{"molecule": "MnCl3", "what": "How manganese trichloride ionises, takes up an electron and breaks into ions, in the gas", "formula": "Cl3Mn", "about": "Each species is calculated as one molecule in vacuum, in its lowest form found. Molecules are chosen to fill series, and some have never been made.", "series": ["The ions of MCl3, in the gas", "The ions of MnX3, in the gas", "The ions of MnClₙ, in the gas", "Ions by the loss of Cl from MCl3, in the gas", "Ions by the loss of X from MnX3, in the gas", "Ions by the loss of Cl from MnClₙ, in the gas"], "method": {"program": "PySCF 2.15.1, with density fitting. Our own code converges most of its orbitals, by direct minimisation, moves the atoms, and does some of its sums in a faster order.", "structures": "Relaxed in ωB97X-D3(BJ) and def2-TZVP (def2-SVP on C and H past 12 atoms), with core potentials beyond Kr, and with diffuse s and p functions for an anion. Differences of its forces gave the harmonic vibrations. Hirshfeld's charges and spins rest on spherical, spin-restricted Hartree–Fock atoms in their ground configurations, with fractional fillings.", "search": "A neutral's shapes, conformers and spins were searched with the learned potential OrbMol-v2, and then with DFT. Each ion was relaxed in its likely spins, first in def2-SVP, from the neutral's structure, from forms that the potential proposed and, with up to 8 atoms, from stretched and bent ones. It's the lowest form that any start reached, even if its bonds changed. Other isomers weren't searched for, and may lie lower.", "energies": "Differences of single points on those structures, with all electrons and scalar relativity (X2C), in x2c-TZVPPall with diffuse s, p and d functions (on H, x2c-TZVPall with a diffuse s). Each electronic state is the lowest found in ωB97X-D3(BJ), and the other methods start from it. Open shells are unrestricted, and so is a singlet where that was found to lower it. The main method is ωB97M-V, whose VV10 term is added after convergence, and B2GP-PLYP is a double hybrid. Each species has the spin that is lowest in ωB97M-V, unless all three other functionals put another lower. PBE0, and r²SCAN more so, tend to spread a hole or an extra electron too widely, which makes such ions too stable. An anion counts only if it holds its electron, in ωB97M-V and at its own structure, since the energy of one that doesn't depends on the basis.", "CCSD(T)": "On BHandHLYP's determinant of the same state, in x2c-QZVPPall with diffuse s to f functions (on H, x2c-TZVPPall with diffuse s and p). The empty orbitals are cut to the natural ones with fillings over about 10⁻⁴, and MP2 adds the rest. The valence is correlated, with the outer core of groups 1 to 12 and the filled d shell of groups 13 and 14. It isn't extrapolated to a complete basis.", "shared_terms": "Every method's value includes the same spin–orbit shift, from two-component X2C with Boettger's screening, in a split-valence basis, with 30% exact and 70% non-collinear Slater exchange, whose spin part is scaled where a transition metal's spin would otherwise change. In tests that scaling itself lowered a state by up to 0.14 eV (2% of an ionisation energy), and which states had it isn't recorded. The shift can also miss much of a degenerate level's lowering, which matters most in small radicals of heavy metals. Adiabatic values and thresholds are for 0 K, with the same unscaled zero-point energies. Vertical ones have none. An affinity is positive where the anion lies below the neutral.", "neutrals_whose_search_was_refined_in_PBE0-D3(BJ)_in_dft": ["MnCl3", "MnCl2"]}, "checks_against_measurements": ["On 24 measured vertical ionisation energies of transition metals' compounds (d⁰ and d¹⁰ halides and oxides, metallocenes and two carbonyls), ωB97M-V is off by a mean of 0.22 eV (2.3%), which passes the limit of 5% that was set beforehand, as do its trends. It had no case like this one, so this counts as unchecked.", "On 23 measured adiabatic ionisation energies of transition metals' compounds (small oxides, carbonyls, Cp compounds and three monofluorides), ωB97M-V is off by a mean of 0.22 eV (2.9%), which passes the limit of 5% that was set beforehand, as do its trends. It had no case like this one, so this counts as unchecked.", "On 36 measured adiabatic electron affinities of transition metals' compounds (mostly oxides and carbonyls, with only two halides), ωB97M-V is off by a mean of 0.20 eV (9.8%), which passes the limit of 12% that was set beforehand, as do its trends. It had no case like this one, so this counts as unchecked.", "On 14 measured vertical detachment energies (two thirds of them of metal halides' closed-shell anions), ωB97M-V is off by a mean of 0.13 eV (2.7%), but that is too few to judge. It gave no value for 1 more. Its mean signed error is -2.0%, and its largest is 0.22 eV. Its differences between related molecules are 17% off, and 5 of the 5 that are clearly not zero have the right sign. The other methods' mean errors are PBE0-D3(BJ) 11.1% on 14, r²SCAN-D4 15.0% on 14, B2GP-PLYP-D3(BJ) 5.4% on 14, CCSD(T) 1.2% on 14.", "On 16 measured thresholds of dissociative ionisation (of halomethanes, three hydrides and three carbonyls), ωB97M-V is off by a mean of 0.25 eV (2.1%), which passes the limit of 3% that was set beforehand, as do its trends. It had no case like this one, so this counts as unchecked.", "Vertical affinities and the other thresholds have no check of their own."], "check_of_the_search": "120 of these molecules, of up to 25 atoms, were drawn at random and calculated again from other starts, with twice the search. Of 63 main-group ones, 59 kept their ionisation energies and adiabatic affinity within 0.05 eV (about 0.5% of an ionisation energy), and in 1 a value changed by over 0.2 eV or only one search found the ion. Of 57 with a transition metal, 54 kept their ionisation energies and adiabatic affinity within 0.05 eV (about 0.5% of an ionisation energy), and in none a value changed by over 0.2 eV or only one search found the ion.", "check_in_a_second_code": "Psi4 1.11 repeated ωB97M-V's single points for 56 small molecules drawn at random, from its own first guess and with no search for the electronic state. Of 99 adiabatic ionisation energies and affinities, 88 agree within 0.02 eV (about 0.2% of an ionisation energy, or 1% of an affinity), and 9 differ by over 0.1 eV. In 8 of those Psi4's total energies are the higher, as they would be if it stopped in a higher state. The median difference is 0.3 meV. ", "doubts": ["Some of these results are doubtful; see the notes after them."], "ionisation": {"vertical_ionisation_energy": {"eV": {"ωB97M-V": 11.17, "PBE0-D3(BJ)": 10.82, "r²SCAN-D4": 10.35, "B2GP-PLYP-D3(BJ)": 11.39, "CCSD(T)": 11.22}, "agreement": "They agree on its sign, and span 1.04 eV (9% of ωB97M-V's).", "of_which_eV": {"spin–orbit": 0.0}}, "adiabatic_ionisation_energy": {"the_ion_is": "rearranged", "eV": {"ωB97M-V": 10.28, "PBE0-D3(BJ)": 10.39, "r²SCAN-D4": 10.91, "B2GP-PLYP-D3(BJ)": 10.29, "CCSD(T)": 10.3}, "agreement": "They agree on its sign, and span 0.63 eV (6% of ωB97M-V's).", "of_which_eV": {"zero-point": -0.01, "spin–orbit": 0.0}}, "the_ion's_relaxation_from_the_neutral's_structure_in_ωB97M-V_eV": -0.89, "the_orbital_that_is_emptied_in_ωB97M-V": {"percent_on": {"Cl 3p": 79, "Mn 3d": 20}, "rms_radius_Å": 1.9, "without_that_electron_it_is_a": "quartet"}, "notes": ["MnCl3⁺ has 1 new Cl–Cl contact at a bonding distance (2.01 Å).", "A spectrum is unlikely to show the adiabatic value, since that form is so unlike the neutral, and a barrier may lie between them.", "In the search's def2-SVP, the lowest form with the neutral's bonds is a sextet 0.6 eV higher, which may not be a minimum."]}, "attachment": {"vertical_electron_affinity": {"eV": {"ωB97M-V": 4.0, "PBE0-D3(BJ)": 3.8, "r²SCAN-D4": 3.44, "B2GP-PLYP-D3(BJ)": 3.99, "CCSD(T)": 4.08}, "agreement": "They agree on its sign, and span 0.64 eV (16% of ωB97M-V's).", "of_which_eV": {"spin–orbit": 0.0}}, "adiabatic_electron_affinity": {"eV": {"ωB97M-V": 4.75, "PBE0-D3(BJ)": 4.48, "r²SCAN-D4": 4.05, "B2GP-PLYP-D3(BJ)": 4.78, "CCSD(T)": 4.79}, "agreement": "They agree on its sign, and span 0.74 eV (16% of ωB97M-V's).", "of_which_eV": {"zero-point": 0.02, "spin–orbit": 0.0}}, "anion's_vertical_detachment_energy": {"eV": {"ωB97M-V": 5.4, "PBE0-D3(BJ)": 5.06, "r²SCAN-D4": 4.63, "B2GP-PLYP-D3(BJ)": 5.45, "CCSD(T)": 5.54}, "agreement": "They agree on its sign, and span 0.91 eV (17% of ωB97M-V's).", "of_which_eV": {"spin–orbit": -0.02}}, "the_ion's_relaxation_from_the_neutral's_structure_in_ωB97M-V_eV": -0.73, "the_extra_electron's_orbital_in_the_relaxed_anion_in_ωB97M-V": {"percent_on": {"Cl 3p": 65, "Mn 3d": 34}, "rms_radius_Å": 2.1, "without_that_electron_it_is_a": "quintet"}}, "breaking": {"a_threshold_is": "The least energy that an electron has to bring, for two parts at rest in their lowest forms. An ion can appear later than that, since no barrier or rate of breaking is calculated, and attachment happens only at the molecule's resonances, which aren't calculated either. A negative threshold means that the step gives out energy. To break a bond into neutrals or an ion pair, an electron usually has to excite the molecule first, which can take several eV more than the energy given. Only the breaks that are listed were calculated, and another, such as one within a ligand or the loss of H2 or HX, may need less.", "breaks": [{"parts": [{"species": "MnCl2", "name": "manganese dichloride", "spins": {"MnCl2": "sextet", "MnCl2⁺": "quintet", "MnCl2⁻": "quintet"}, "in_ωB97M-V_eV": {"adiabatic ionisation energy": 10.76, "adiabatic electron affinity": 1.62}}, {"species": "Cl", "name": "chlorine atom", "spins": {"Cl": "doublet", "Cl⁺": "triplet", "Cl⁻": "singlet"}, "in_ωB97M-V_eV": {"adiabatic ionisation energy": 12.99, "adiabatic electron affinity": 3.59}}], "thresholds": [{"bond dissociation energy at 0 K": "MnCl3 → MnCl2 + Cl", "eV": {"ωB97M-V": 1.6, "PBE0-D3(BJ)": 1.74, "r²SCAN-D4": 2.23, "B2GP-PLYP-D3(BJ)": 1.48, "CCSD(T)": 1.51}, "agreement": "They agree on its sign, and span 0.75 eV (47% of ωB97M-V's).", "of_which_eV": {"zero-point": -0.04, "spin–orbit": -0.04}}, {"dissociative ionisation": "e⁻ + MnCl3 → MnCl2⁺ + Cl + 2 e⁻", "eV": {"ωB97M-V": 12.36, "PBE0-D3(BJ)": 12.33, "r²SCAN-D4": 12.46, "B2GP-PLYP-D3(BJ)": 12.45, "CCSD(T)": 12.37}, "agreement": "They agree on its sign, and span 0.13 eV (1% of ωB97M-V's).", "of_which_eV": {"zero-point": -0.04, "spin–orbit": -0.04}, "dissociation_energy_of_MnCl3⁺_into_these_in_ωB97M-V_eV": 2.09}, {"dissociative ionisation": "e⁻ + MnCl3 → MnCl2 + Cl⁺ + 2 e⁻", "eV": {"ωB97M-V": 14.59, "PBE0-D3(BJ)": 14.71, "r²SCAN-D4": 15.26, "B2GP-PLYP-D3(BJ)": 14.37, "CCSD(T)": 14.41}, "agreement": "They agree on its sign, and span 0.89 eV (6% of ωB97M-V's).", "of_which_eV": {"zero-point": -0.04, "spin–orbit": -0.01}, "dissociation_energy_of_MnCl3⁺_into_these_in_ωB97M-V_eV": 4.31}, {"dissociative attachment": "e⁻ + MnCl3 → MnCl2⁻ + Cl", "eV": {"ωB97M-V": -0.02, "PBE0-D3(BJ)": 0.41, "r²SCAN-D4": 0.9, "B2GP-PLYP-D3(BJ)": 0.2, "CCSD(T)": 0.15}, "agreement": "They leave its sign open, as one is within 0.05 eV of zero, and span 0.92 eV.", "of_which_eV": {"zero-point": -0.05, "spin–orbit": -0.04}, "dissociation_energy_of_MnCl3⁻_into_these_in_ωB97M-V_eV": 4.73}, {"dissociative attachment": "e⁻ + MnCl3 → MnCl2 + Cl⁻", "eV": {"ωB97M-V": -1.98, "PBE0-D3(BJ)": -1.78, "r²SCAN-D4": -1.34, "B2GP-PLYP-D3(BJ)": -2.03, "CCSD(T)": -2.02}, "agreement": "They agree on its sign, and span 0.69 eV (35% of ωB97M-V's).", "of_which_eV": {"zero-point": -0.04, "spin–orbit": 0.0}, "dissociation_energy_of_MnCl3⁻_into_these_in_ωB97M-V_eV": 2.77}, {"ion pair": "e⁻ + MnCl3 → MnCl2⁺ + Cl⁻ + e⁻", "eV": {"ωB97M-V": 8.78, "PBE0-D3(BJ)": 8.81, "r²SCAN-D4": 8.89, "B2GP-PLYP-D3(BJ)": 8.94, "CCSD(T)": 8.85}, "agreement": "They agree on its sign, and span 0.16 eV (2% of ωB97M-V's).", "of_which_eV": {"zero-point": -0.04, "spin–orbit": 0.0}}]}], "notes": ["In ωB97M-V the lowest dissociative ionisation here is e⁻ + MnCl3 → MnCl2⁺ + Cl + 2 e⁻, at 12.36 eV. It's the lowest in the other methods too.", "In ωB97M-V the lowest dissociative attachment here is e⁻ + MnCl3 → MnCl2 + Cl⁻, at -1.98 eV. It's the lowest in the other methods too."]}, "structures": [{"species": "MnCl3", "spin": "quintet", "⟨S²⟩_in_ωB97M-V": 6.11, "in_ωB97X-D3(BJ)": {"parts": [{"part": "Mn", "count": 1, "Hirshfeld_charge_e": 0.46, "Hirshfeld_spin": 3.81}, {"part": "Cl", "count": 2, "distances_Å": {"Mn–Cl": 2.132}, "Hirshfeld_charge_e": -0.17, "Hirshfeld_spin": 0.07}, {"part": "Cl", "count": 1, "distances_Å": {"Mn–Cl": 2.114}, "Hirshfeld_charge_e": -0.12, "Hirshfeld_spin": 0.04}], "angles_degrees": {"Cl–Mn–Cl": [108, 145]}, "zero_point_energy_eV": 0.102, "harmonic_wavenumbers_cm⁻¹": "84 110 113 364 459 510", "atoms_Å": "Mn 0.000 0.000 0.000; Cl 0.990 -1.872 0.244; Cl -1.882 0.995 0.107; Cl 1.448 1.425 -0.586"}}, {"species": "MnCl3⁺", "spin": "sextet", "⟨S²⟩_in_ωB97M-V": 8.76, "spins_relaxed": ["doublet", "quartet", "sextet"], "starts_relaxed": {"by the learned potential": 40, "by DFT": 16}, "in_ωB97X-D3(BJ)": {"parts": [{"part": "Mn", "count": 1, "Hirshfeld_charge_e": 0.65, "Hirshfeld_spin": 4.71}, {"part": "Cl", "count": 1, "distances_Å": {"Mn–Cl": 2.115}, "Hirshfeld_charge_e": -0.14, "Hirshfeld_spin": 0.19}, {"part": "Cl", "count": 1, "distances_Å": {"Mn–Cl": 2.563}, "Hirshfeld_charge_e": 0.24, "Hirshfeld_spin": 0.05}, {"part": "Cl", "count": 1, "distances_Å": {"Mn–Cl": 2.574}, "Hirshfeld_charge_e": 0.24, "Hirshfeld_spin": 0.05}], "angles_degrees": {"Cl–Mn–Cl": [46, 157]}, "zero_point_energy_eV": 0.088, "harmonic_wavenumbers_cm⁻¹": "27 43 109 183 487 570", "atoms_Å": "Mn 0.000 0.000 0.000; Cl -1.559 -0.969 -1.051; Cl 1.240 0.964 2.025; Cl 2.314 1.076 0.334"}}, {"species": "MnCl3⁻", "spin": "sextet", "⟨S²⟩_in_ωB97M-V": 8.76, "spins_relaxed": ["doublet", "quartet", "sextet"], "starts_relaxed": {"by the learned potential": 26, "by DFT": 9}, "in_ωB97X-D3(BJ)": {"parts": [{"part": "Mn", "count": 1, "Hirshfeld_charge_e": 0.28, "Hirshfeld_spin": 4.65}, {"part": "Cl", "count": 3, "distances_Å": {"Mn–Cl": 2.297}, "Hirshfeld_charge_e": -0.43, "Hirshfeld_spin": 0.12}], "angles_degrees": {"Cl–Mn–Cl": [120]}, "zero_point_energy_eV": 0.079, "harmonic_wavenumbers_cm⁻¹": "86 86 108 282 354 354", "atoms_Å": "Mn 0.000 0.000 0.000; Cl 0.755 -2.086 0.592; Cl -2.242 0.482 0.119; Cl 1.483 1.597 -0.725"}}], "notes_on_the_results": {"doubts": ["In the reference determinant of CCSD(T), MnCl2⁺ is a mixture of spins (⟨S²⟩ is 6.48, against 6.00 for a pure quintet), which makes CCSD(T) and B2GP-PLYP-D3(BJ) less sure.", "In the reference determinant of B2GP-PLYP-D3(BJ), MnCl2⁻ is a mixture of spins (⟨S²⟩ is 6.61, against 6.00 for a pure quintet), which makes B2GP-PLYP-D3(BJ) less sure.", "In ωB97M-V, MnCl3⁺ at the neutral's structure is a mixture of spins (⟨S²⟩ is 4.37, against 3.75 for a pure quartet), and no energy is corrected for that.", "In B2GP-PLYP-D3(BJ), MnCl3⁺ at the neutral's structure slid away from the electronic state that it started in.", "In the reference determinant of CCSD(T), MnCl3 at the anion's structure is a mixture of spins (⟨S²⟩ is 6.49, against 6.00 for a pure quintet), which makes CCSD(T) and B2GP-PLYP-D3(BJ) less sure.", "In r²SCAN-D4 the adiabatic ionisation energy is above the vertical one, by up to 0.57 eV in electronic energy, which a method's own lowest structures and states couldn't give. These are single points on ωB97X-D3(BJ)'s, so at least one of the two values is poor there."]}, "run_times": ["ωB97X-D3(BJ) relaxations of a neutral species, with its vibrations, and its single points in four functionals and with spin–orbit coupling, and its ions at that structure, its Hartree–Fock orbitals and its dipole in small fields, in PySCF, 3 runs (1 to 4 atoms): 20 to 612 s each on 4 vCPUs (AMD EPYC, Intel Xeon).", "CCSD(T) in a quadruple-zeta basis, in PySCF, 6 runs (4 atoms): 604 to 1,346 s each on 16 vCPUs (AMD EPYC).", "search over the ions' shapes, conformers and spins, with the learned potential OrbMol-v2, 2 runs (3 to 4 atoms): 20 s each on 4 vCPUs (AMD EPYC).", "ωB97X-D3(BJ) relaxations of a cation, with its vibrations, and its single points in four functionals and with spin–orbit coupling, in PySCF, 3 runs (1 to 4 atoms): 14 to 930 s each on 4 vCPUs (AMD EPYC, Intel Xeon).", "ωB97X-D3(BJ) relaxations of an anion, with its vibrations, and its single points in four functionals and with spin–orbit coupling, in PySCF, 3 runs (1 to 4 atoms): 13 to 416 s each on 4 vCPUs (AMD EPYC).", "CCSD(T) in a quadruple-zeta basis, in PySCF, 6 runs (3 atoms): 187 to 363 s each on 8 vCPUs (AMD EPYC, Intel Xeon).", "CCSD(T) in a quadruple-zeta basis, in PySCF, 3 runs (1 atoms): 6 to 10 s each on 4 vCPUs (AMD EPYC)."]}